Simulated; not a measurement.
{"formula": "Sr4Hf3SnO12", "space_group": "P-1", "property": "point defect", "of": {"defect": "Sn on Hf's site", "site": ["Hf", "1a", 0, 0, 0]}, "method": {"name": "r²SCAN supercell at one k-point, searched from several starting structures in PBEsol, relaxed in VASP, given its energies by single points in our DFT code, corrected for its size, and set against HSE06's band edges", "program": "VASP 6.6.1 for the supercells' structures, with our DFT code for their energies, our DFT code for the band edges and the permittivity, and pydefect 0.10.1 for the correction", "known_error": "This sort of defect wasn't checked systematically, but donors' levels deeper than 0.1 eV were 0.4 eV from measured ones on average, and anion vacancies' 0.6 eV; formation energies were 0.5 eV off for Schottky and Frenkel pairs, nearly all in halides, and a like calculation of neutral oxygen vacancies was 0.8 eV off. All those tests but the oxygen vacancies' had VASP's energies for the supercells, and not our DFT code's. The cells weren't relaxed again in our DFT code, which would usually change the energies only slightly."}, "notes": ["O₂ is taken as no richer than at 1000 K and 1 bar, and all else is at 0 K.", "An electron that might trap itself beside it wasn't sought. Only the nearest neighbours are listed, so longer bonds may be left out. HSE06 often makes so wide a gap too narrow, by a few tenths of an eV or, in the widest, by over 2 eV, so levels may lie further from one edge or both than is given, and one just inside the true gap may be missed. The edges' error also passes into the formation energies of charged states, and of those with a shallow or localised carrier.", "The remaining notes are on the crystal's structure and ground state.", "The gap in r²SCAN is typically 20 to 30% too narrow, by our tests."], "caution": "Some of these results are doubtful; see the notes after them.", "structure": {"cell": {"a": 5.757, "b": 5.779, "c": 8.146, "alpha": 90.03, "beta": 90.02, "gamma": 90.03}, "sites": [["Sr", "2i", 0.0061, 0.5249, 0.2511], ["Sr", "2i", 0.4955, 0.0256, 0.2514], ["Hf", "1a", 0, 0, 0], ["Hf", "1b", 0, 0, 0.5], ["Hf", "1e", 0.5, 0.5, 0], ["Sn", "1h", 0.5, 0.5, 0.5], ["O", "2i", 0.0668, 0.0145, 0.7498], ["O", "2i", 0.215, 0.285, 0.035], ["O", "2i", 0.2227, 0.2787, 0.4638], ["O", "2i", 0.2792, 0.7775, 0.4647], ["O", "2i", 0.2851, 0.7848, 0.0346], ["O", "2i", 0.4323, 0.5134, 0.749]], "relaxed_in": "r²SCAN", "starting_structure": "a guess, made by putting other elements into another crystal's structure, and relaxing or resizing it with learned potentials"}, "values": {"host_band_gap_eV": 5.93, "stable_charges": [0], "further_charges_may_be_stable": true, "transition_levels": [], "formation_energy_with_fermi_level_at_valence_band_top_eV": {"0": 0.0}, "formation_energy_with_fermi_level_in_mid_gap_eV": 0.0, "growth_for_these_energies": {"favours_the_defect": "most", "chemical_potentials_from_elements_at_0_K_eV": {"Sn": 0.0, "Hf": -5.73}, "in_equilibrium_with": ["solid Sr₂HfSnO₆ from Alexandria"]}}, "ground_state": {"method": "r²SCAN", "program": "our DFT code", "energy_above_hull_meV_per_atom": 0, "magnetic_order": "none"}, "notes_on_the_results": {"notes": ["Charges from +2 to −2 were calculated, in a supercell of 80 atoms whose images lie 11.5 Å apart. There, at one mean-value k-point, away from Γ, VASP relaxed 19 defect structures with PBEsol, and then, with r²SCAN, the best at each charge that the defect held. A relaxation stops, often at its first step in the second functional, once it is predicted to gain under 4 meV more in the first or 8 meV in the second, and that gain is counted. One that runs out of steps may have up to 50 meV left. The size correction (after Kumagai and Oba) uses a static permittivity of 23 to 28 by axis. Of three sites it is on the one that is lowest at a charge of 0, by 0.07 and 0.13 eV in PBEsol. Its other charges were started only there, and on another site its levels may differ.", "Aligned by the mean electrostatic potential, HSE06's valence-band top lies 0.75 eV below r²SCAN's, and its conduction-band bottom 0.25 eV above r²SCAN's, whose gap is 4.93 eV with the supercell's settings. These values leave out spin–orbit coupling, which hardly changes the ground state's gap. Unless it is said below, a deep level stays put while those edges move, so its depth changes by that edge's shift.", "The formation energies and levels are from single points in our DFT code with r²SCAN, at the same k-point, on the structures that VASP relaxed: the perfect cell's and the defect's at charges of +2, 0, −1 and −2, and also as the trapped hole distorts it. The elements' energies are our DFT code's too, as the chemical potentials are. The structures, the spins, the orbitals that decide which states count and the relaxation that follows a capture are VASP's. So are r²SCAN's own gap and band edges above, and the energy by which the perfect crystal traps a carrier, which therefore compares only roughly with the energies here.", "At a charge of 0, it has 6 O at 2.07 Å, where Hf had 6 O at 2.08 Å. At a charge of −2, it has 6 O at 2.07 Å, where Hf had 6 O at 2.08 Å. At a charge of +1 the defect has the localised hole. 65% of its orbital is on one O, with 20% in all on three more O nearby. The first O's bond to Sn, of 2.07 Å, lengthens by 0.06 Å, its bond to Hf, of 2.07 Å, lengthens by 0.13 Å, and its 4 bonds to Sr, of 2.54 to 3.22 Å, change by between −0.02 and +0.14 Å.", "At a charge of +2 it or the atoms near it can rearrange, but the best such structure that was found misses being stable by 0.04 eV where it comes nearest: it has 6 O at 1.97 to 2.18 Å, where Hf had 6 O at 2.08 Å, and lies 0.3 Å off the site, and one O atom has moved 1.0 Å off its site, and two O have formed a bond of 1.56 Å.", "The following capture's numbers are only for information, and aren't settled, since the energy of one of its two charges isn't. At a charge of −2 the defect can capture a hole from the valence-band top, which frees 4.96 eV. The atoms then move, by 2.4 amu^½ Å in mass-weighted distance, and give 1.11 eV to phonons, so the emission peaks at 3.85 eV. Of that relaxation, 0.18 eV is the correction for the cell's size, mostly for the ions' polarisation beyond it. The motion and its forces are only those within the cell. By the forces that set off that motion, the phonons' mean energy is 70 meV, and so the Huang–Rhys factor is 16. That makes the band 0.66 eV wide at half its height in the cold, and 0.70 eV at 300 K. The two states' parabolas cross 3.3 eV up, which is the classical barrier to capture without light. Any error in HSE06's gap passes into these energies. This capture is at the level (−1/−2), 4.96 eV above the valence-band top and 0.96 eV below the conduction-band bottom. That isn't among the levels above, since the state at a charge of −1 misses being stable by 0.39 eV where it comes nearest. In that state, with one unpaired electron and 37% of the atoms' spin on one Sn, it has 6 O at 2.07 Å, where Hf had 6 O at 2.08 Å.", "At a charge of −2, but for the move of the conduction-band bottom to HSE06's, electrons are bound hardly more deeply than in the perfect crystal, if at all, and may lie on the host. So that charge isn't counted. A hole traps itself beside it by 0.52 eV, and in the perfect crystal by 0.52 eV, both by VASP, so the defect hardly binds it, and the energy and levels at a charge of +1 aren't counted. Whether a charge more negative than 0 is stable isn't known, since that turns on an energy that this method can't give.", "These numbers aren't settled, and are only for information. With the Fermi level at the valence-band top, the formation energy came out at −0.47 eV at a charge of +2, −0.51 eV at +1, 5.75 eV at −1 and 10.71 eV at −2. A localised carrier's energy is from an orbital of the distorted cell without it, and moves with its band edge from r²SCAN to HSE06. Counted from the valence-band top, the runs put the level (+1/0) at 0.51 eV and the level (0/−2) at 5.35 eV."]}, "run_times": {"this_property": ["Our DFT code, r²SCAN single point (20 atoms, 36 k-points): 15 s on 4 vCPUs (Intel Xeon).", "Our DFT code, HSE06 single point with band energies (20 atoms, 24 k-points, bands at 2 k-points): 1.9 min on 16 vCPUs (AMD EPYC).", "Our DFT code, r²SCAN single point with band energies (20 atoms, 64 k-points, bands at 4 k-points): 11 s on 16 vCPUs (AMD EPYC).", "Our DFT code, r²SCAN DFPT Γ-point phonons, permittivity and Born charges with their ground state (20 atoms, 36 k-points, further k-points of its own for the field's response): 65 s on 16 vCPUs (AMD EPYC).", "pydefect, finite-size charge corrections, 23 runs: 1 to 5 s each on 4 vCPUs (AMD EPYC), summing to 61 s.", "Our DFT code, r²SCAN single point, 6 runs (80 atoms, 1 k-point): from 30 s to 79 s on 4 vCPUs (Intel Xeon), summing to 4.3 min.", "Our DFT code, r²SCAN single point with band energies (20 atoms, 64 k-points, bands at 14 k-points): 44 s on 4 vCPUs (Intel Xeon).", "Its runs, timed or not, include those on the perfect crystal, and any on an element, but not those behind its hull of competing phases."]}}